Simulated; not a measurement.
{"formula": "Na2PtC2", "space_group": "P-3m1", "property": "band gap", "method": {"name": "HSE06, without phonons or spin–orbit coupling, but for the values that name the coupling", "program": "dft", "known_error": "In our tests on nine compounds of Pd, Pt or Ir without moments, none an oxide, fluoride or chloride, HSE06 missed the measured gap by 0.3 eV on average, either way."}, "notes": ["The change that spin–orbit coupling makes to the gap is from HSE06 made self-consistent with it.", "The remaining notes are on the crystal's structure and ground state.", "The ground state's two gaps alone don't show whether spin–orbit coupling has inverted the bands."], "structure": {"cell": {"a": 4.484, "c": 5.189}, "sites": [["Na", "2d", "1/3", "2/3", 0.272], ["Pt", "1a", 0, 0, 0], ["C", "2c", 0, 0, 0.3781]], "relaxed_in": "r²SCAN", "starting_structure": "a calculated one from the Materials Project"}, "values": {"band_gap_eV": 0.91, "gap_type": "indirect", "valence_top_at": "A", "conduction_bottom_at": "L", "least_direct_gap_eV": 1.0, "least_direct_gap_at": "L", "band_gap_with_spin_orbit_eV": 0.61, "least_direct_gap_with_spin_orbit_eV": 0.76}, "ground_state": {"method": "r²SCAN", "program": "dft", "energy_above_hull_meV_per_atom": 0, "band_gap_eV": 0.43, "band_gap_with_spin_orbit_eV": 0.15, "magnetic_order": "none"}, "run_times": {"this_property": ["HSE06 single point with band energies (5 atoms, 180 k-points, bands at 3 k-points): 13 s on 16 vCPUs (AMD EPYC).", "HSE06+SOC single point with band energies, 2 runs (5 atoms, 180 k-points): 65 s (bands at 2 k-points) and 69 s (bands at 5 k-points) on 16 vCPUs (AMD EPYC).", "Together these used 39 vCPU-minutes."]}}